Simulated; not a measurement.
{"material": "amorphous In₅₁Zn₂₂Sn₁₈Hf₉ oxide", "nominal_atomic_percent": {"Hf": 3.56, "In": 20.2, "O": 60.4, "Sn": 7.13, "Zn": 8.71}, "how_its_cells_were_made": "The learned potential PET-MAD-S 1.6 cooled 6 melts of about 99 atoms (starting temperature 3000 to 3800 K) at 66 to 220 K/ps, with its pressure corrected to DFT's, to 45% of their starting temperature, and then to 300 K in a few ps. VASP, in r²SCAN+rVV10 without spin, then relaxed each glass's atoms and volume at 0 K. Springs kept the hot anions from pairing. So fast a quench leaves more disorder than a real glass has, and the composition may really crystallise or unmix.", "cell": "Number 4 of 6. One cell's values scatter about the glass's.", "atoms_in_the_cell": {"Hf": 3, "In": 20, "O": 59, "Sn": 7, "Zn": 9}, "structure": {"method": "A learned potential's quench, last relaxed in r²SCAN+rVV10 by our DFT code.", "cubic_cell_side_angstrom": 10.755, "positions_angstrom": {"Hf": [[7.5, 1.22, 6.48], [6.19, 7.79, 2.56], [9.44, 5.9, 3.18]], "In": [[4.79, 2.98, 9.34], [10.56, 0.88, 6.3], [4.68, 1.04, 3.62], [9.55, 8.78, 5.62], [4.7, 0.0, 0.61], [1.99, 3.14, 4.6], [4.31, 4.98, 4.03], [1.06, 8.8, 8.6], [3.74, 7.24, 10.58], [2.72, 9.25, 5.77], [10.3, 1.45, 9.62], [4.66, 6.33, 7.62], [5.69, 4.4, 1.11], [4.65, 9.61, 8.35], [2.45, 2.66, 0.74], [9.12, 6.85, 8.22], [7.81, 10.08, 8.98], [1.54, 4.79, 8.44], [7.35, 5.87, 5.52], [10.39, 2.64, 2.11]], "O": [[9.06, 4.33, 1.84], [3.4, 0.02, 7.13], [5.32, 7.72, 9.2], [6.27, 0.53, 2.04], [0.63, 1.8, 3.68], [6.61, 2.95, 10.57], [1.98, 7.8, 4.29], [8.78, 0.22, 10.7], [3.56, 3.23, 7.7], [8.38, 8.24, 9.68], [3.63, 1.27, 1.82], [0.76, 4.15, 0.91], [5.91, 10.62, 9.73], [5.95, 4.01, 3.07], [7.73, 7.67, 6.44], [4.06, 2.58, 4.86], [0.71, 1.34, 0.68], [3.89, 4.03, 0.16], [10.06, 7.01, 4.81], [6.57, 10.27, 7.17], [2.88, 3.93, 2.78], [3.5, 1.33, 9.82], [0.82, 0.27, 8.3], [6.66, 1.41, 4.59], [8.69, 10.6, 5.22], [6.61, 9.25, 3.96], [4.56, 7.02, 3.52], [1.35, 2.25, 6.38], [3.79, 9.93, 4.1], [0.34, 5.17, 6.77], [2.74, 5.05, 5.45], [7.41, 8.65, 1.25], [0.19, 9.17, 10.47], [0.54, 5.1, 3.72], [5.66, 6.43, 0.95], [9.1, 2.33, 5.94], [9.52, 9.81, 2.65], [8.93, 0.79, 7.97], [8.5, 1.79, 2.54], [9.28, 3.34, 9.73], [1.27, 2.87, 9.17], [7.55, 6.65, 3.48], [3.04, 6.09, 8.9], [2.88, 9.18, 9.76], [5.73, 4.87, 8.82], [6.52, 2.61, 7.6], [4.56, 8.83, 1.42], [2.5, 6.95, 1.44], [8.07, 5.66, 10.03], [0.04, 6.05, 9.37], [1.75, 7.72, 6.92], [0.64, 10.02, 5.31], [4.57, 8.23, 6.61], [9.78, 6.88, 1.39], [5.45, 5.18, 5.92], [8.59, 4.5, 4.53], [8.34, 5.06, 7.33], [1.72, 9.7, 2.17], [9.97, 8.64, 7.63]], "Sn": [[9.34, 8.89, 0.8], [7.54, 4.02, 8.89], [1.21, 6.35, 5.39], [2.4, 1.56, 8.01], [9.86, 5.11, 0.11], [3.08, 8.4, 2.78], [7.82, 10.75, 3.34]], "Zn": [[9.72, 4.06, 6.15], [6.23, 8.86, 5.81], [1.75, 5.38, 2.13], [6.84, 7.24, 10.36], [4.98, 3.28, 6.39], [1.64, 10.25, 0.39], [7.5, 1.46, 0.74], [0.58, 10.58, 3.38], [7.53, 3.09, 3.68]]}}, "density": {"method": "The volume that VASP's r²SCAN+rVV10 gave after the learned potential's quench.", "known_error": "It was 4% from the measured density (root mean square) in 45 oxide glasses and dense films.", "g_per_cm3": 6.93}, "thermal_conductivity": {"method": "Calculated by the harmonic theory of Allen and Feldman, in r²SCAN+rVV10 without spin, by our plane-wave PAW DFT code. That relaxed the cell's atoms again at its volume, to 0.003 eV/Å, and found its force constants by perturbation theory, at 500 eV and Γ. They were interpolated to 4×4×4 wavevectors, with the long-ranged forces of the Born charges. A mode's diffusivity sums its couplings to the others by the heat flux, and we gave that sum's delta function a Gaussian's standard deviation of 1 meV, which is four spacings of the lower half of the modes. The modes have Bose–Einstein statistics, and the structure is frozen at every temperature. Anharmonicity, the long free paths of sound waves, any electrons' heat and a film's interfaces are left out.", "known_error": "It usually reads low, and it failed its check on films. For about 55 bulk oxide glasses at room temperature, it gave a median 0.8 of the measured value, and 0.65 to 1.1 for eight in ten. About a quarter of those were measured as diffusivities, which we multiplied by our own heat capacities. For 19 oxide and nitride films the median was 0.8 too, but that range was 0.5 to 1.6, and it predicted the changes between one laboratory's films no better than assuming none. In–Zn and In–Ga–Zn oxides read 0.45 to 0.75, and no oxide of Hf or Zr could be checked. Other temperatures are nearly unchecked, and the cold values can be much lower still, as Si₃N₄'s was at 100 K.", "at_300_k_w_per_m_k": 0.807, "along_x_y_and_z_at_300_k_w_per_m_k": [0.845, 0.753, 0.822], "by_temperature_w_per_m_k": {"100 K": 0.465, "150 K": 0.603, "200 K": 0.698, "250 K": 0.762, "300 K": 0.807, "400 K": 0.86, "500 K": 0.889, "600 K": 0.906}}, "dielectric_response": {"method": "Perturbation theory in r²SCAN+rVV10 by our DFT code, on a shifted 2×2×2 mesh, with the ions' part from the harmonic modes at Γ. One soft mode can dominate that part in a cell.", "known_error": "These weren't themselves checked against measurements. In 356 oxide cells both constants were a median 2% above those of a method in VASP, whose static constant erred by about 25% against measured oxides. That one was 1.6 to 1.8 times too high for five of nine films with much La or Zr, and only 0.4 to 0.6 of the four highest measured constants, those of Nb₂O₅, SrTa₂O₆, LaLuO₃ and a bismuth borate.", "electronic_dielectric_constant": 4.43, "static_dielectric_constant": 17.6, "mean_born_charges_e": {"Hf": 5.1, "In": 3.29, "O": -2.19, "Sn": 4.1, "Zn": 2.18}}, "notes_on_the_results": {"remarks": ["1 of the 6 melts showed Bragg peaks at first, and ended amorphous only when cooled again, faster."]}, "run_times": ["r²SCAN+rVV10 relaxation, perturbation theory with a field and Allen–Feldman sums in our DFT code (98 atoms): 618 s on 16 vCPUs (AMD EPYC)."]}